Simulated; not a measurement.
{"formula": "Sr6AlMo3O14", "space_group": "C2", "property": "electric field gradients and quadrupole couplings", "method": {"name": "r²SCAN+U (U = 2.7 eV on Mo)", "program": "dft", "known_error": "In our tests on 74 crystals, none a known magnet or with a U, 83 quadrupole couplings lay typically 10% from the measured ones, but small ones can be far off, and in four salts with nearly degenerate d orbitals Fe's Mössbauer splittings were mostly 1.6 to 3 times too large."}, "notes": ["The gradients are for atoms at rest. Vzz is the tensor's principal value of largest size. A coupling is the size of eQVzz/h, for the isotope's tabulated quadrupole moment Q (Stone, IAEA, INDC(NDS)-0833, 2021). A site's number counts its element's sites in the structure's order.", "The gradients are those of the magnetic state, whose order, uneven filling of the orbitals or slight distortion can give a site a gradient or an asymmetry that the structure's symmetry forbids. Where it makes a site's atoms differ, the largest is given. An NQR line leaves out the hyperfine field of that order, which would split it.", "The remaining notes are on the crystal's structure and ground state.", "The gap in r²SCAN+U may be too narrow, but a U on Mo or W can also open a gap in a crystal that is really a metal.", "r²SCAN+U can choose the wrong magnetic order, or give one to a crystal that really has none.", "With a U, an order of the d orbitals can distort a crystal far more than it really does."], "caution": "Some of these results are doubtful; see the notes after them.", "structure": {"cell": {"a": 5.559, "b": 20.547, "c": 5.56, "beta": 90.8}, "sites": [["Sr", "2a", 0, 0, 0], ["Sr", "2a", 0, 0.176, 0], ["Sr", "2a", 0, 0.3741, 0], ["Sr", "2b", 0, 0.5006, 0.5], ["Sr", "2b", 0, 0.6764, 0.5], ["Sr", "2b", 0, 0.8695, 0.5], ["Al", "2a", 0, 0.5836, 0], ["Mo", "2a", 0, 0.7769, 0], ["Mo", "2b", 0, 0.0853, 0.5], ["Mo", "2b", 0, 0.2803, 0.5], ["O", "2a", 0, 0.4913, 0], ["O", "2a", 0, 0.6787, 0], ["O", "2a", 0, 0.8782, 0], ["O", "2b", 0, 0.1782, 0.5], ["O", "2b", 0, 0.3815, 0.5], ["O", "2b", 0, 0.9912, 0.5], ["O", "4c", 0.2082, 0.7772, 0.7164], ["O", "4c", 0.2235, 0.2784, 0.795], ["O", "4c", 0.2431, 0.5865, 0.2461], ["O", "4c", 0.2489, 0.586, 0.7561]], "relaxed_in": "r²SCAN+U (U = 2.7 eV on Mo)", "starting_structure": "a guess, made by putting other elements into another crystal's structure, and relaxing or resizing it with learned potentials"}, "values": {"sites": {"Sr1": {"Vzz_1e21_V_per_m2": 4.78, "asymmetry": 0.92, "isotope": "87Sr", "quadrupole_coupling_size_MHz": 35.2, "highest_NQR_line_MHz": 5.45}, "Sr2": {"Vzz_1e21_V_per_m2": 2.34, "asymmetry": 0.4, "isotope": "87Sr", "quadrupole_coupling_size_MHz": 17.3, "highest_NQR_line_MHz": 2.84}, "Sr3": {"Vzz_1e21_V_per_m2": -7.39, "asymmetry": 0.53, "isotope": "87Sr", "quadrupole_coupling_size_MHz": 54.5, "highest_NQR_line_MHz": 8.88}, "Sr4": {"Vzz_1e21_V_per_m2": -5.72, "asymmetry": 0.86, "isotope": "87Sr", "quadrupole_coupling_size_MHz": 42.2, "highest_NQR_line_MHz": 6.59}, "Sr5": {"Vzz_1e21_V_per_m2": 3.57, "asymmetry": 0.22, "isotope": "87Sr", "quadrupole_coupling_size_MHz": 26.3, "highest_NQR_line_MHz": 4.37}, "Sr6": {"Vzz_1e21_V_per_m2": 5.74, "asymmetry": 0.88, "isotope": "87Sr", "quadrupole_coupling_size_MHz": 42.3, "highest_NQR_line_MHz": 6.59}, "Al": {"Vzz_1e21_V_per_m2": -1.08, "asymmetry": 0.9, "Vzz_axis": "along b (towards a neighbouring O)", "isotope": "27Al", "quadrupole_coupling_size_MHz": 3.84, "highest_NQR_line_MHz": 1.03}, "Mo1": {"Vzz_1e21_V_per_m2": -6.95, "asymmetry": 0.84, "isotope": "95Mo", "quadrupole_coupling_size_MHz": 3.7, "highest_NQR_line_MHz": 1.0}, "Mo2": {"Vzz_1e21_V_per_m2": 7.12, "asymmetry": 0.19, "isotope": "95Mo", "quadrupole_coupling_size_MHz": 3.79, "highest_NQR_line_MHz": 1.13}, "Mo3": {"Vzz_1e21_V_per_m2": -3.84, "asymmetry": 0.36, "isotope": "95Mo", "quadrupole_coupling_size_MHz": 2.04, "highest_NQR_line_MHz": 0.598}, "O1": {"Vzz_1e21_V_per_m2": 0.33, "asymmetry": 0.49, "isotope": "17O", "quadrupole_coupling_size_MHz": 0.206, "highest_NQR_line_MHz": 0.059}, "O2": {"Vzz_1e21_V_per_m2": 4.49, "asymmetry": 0.81, "isotope": "17O", "quadrupole_coupling_size_MHz": 2.78, "highest_NQR_line_MHz": 0.759}, "O3": {"Vzz_1e21_V_per_m2": 2.28, "asymmetry": 0.86, "isotope": "17O", "quadrupole_coupling_size_MHz": 1.41, "highest_NQR_line_MHz": 0.382}, "O4": {"Vzz_1e21_V_per_m2": 1.69, "asymmetry": 0.14, "isotope": "17O", "quadrupole_coupling_size_MHz": 1.05, "highest_NQR_line_MHz": 0.313}, "O5": {"Vzz_1e21_V_per_m2": 1.72, "asymmetry": 0.39, "isotope": "17O", "quadrupole_coupling_size_MHz": 1.07, "highest_NQR_line_MHz": 0.311}, "O6": {"Vzz_1e21_V_per_m2": -0.42, "asymmetry": 0.33, "isotope": "17O", "quadrupole_coupling_size_MHz": 0.263, "highest_NQR_line_MHz": 0.077}, "O7": {"Vzz_1e21_V_per_m2": 4.07, "asymmetry": 0.62, "isotope": "17O", "quadrupole_coupling_size_MHz": 2.52, "highest_NQR_line_MHz": 0.71}, "O8": {"Vzz_1e21_V_per_m2": 1.92, "asymmetry": 0.43, "isotope": "17O", "quadrupole_coupling_size_MHz": 1.19, "highest_NQR_line_MHz": 0.345}, "O9": {"Vzz_1e21_V_per_m2": 4.17, "asymmetry": 0.69, "isotope": "17O", "quadrupole_coupling_size_MHz": 2.58, "highest_NQR_line_MHz": 0.719}, "O10": {"Vzz_1e21_V_per_m2": 4.4, "asymmetry": 0.65, "isotope": "17O", "quadrupole_coupling_size_MHz": 2.72, "highest_NQR_line_MHz": 0.763}}}, "ground_state": {"method": "r²SCAN+U", "program": "dft", "energy_above_hull_meV_per_atom": 4, "magnetic_order": "antiferromagnetic"}, "notes_on_the_results": {"notes": ["By Löwdin's projections, Al's p orbital along the axis of Vzz holds 0.45 electrons, and the two across it 0.45 each on average. These counts move charge from anions to cations, so they compare only between sites with like neighbours, and to about 0.03 electron. In our tests an imbalance of under 0.2 electron followed the gradient poorly.", "Where the asymmetry is near 1, Vzz's sign and axis say little.", "The remaining notes are on the crystal's structure and ground state.", "The crystal's relaxation began in space group Amm2 with 24 atoms in the primitive cell, and didn't keep that symmetry.", "The electrons with a U may settle in several states, and this is the lowest that a search found in this cell."]}, "run_times": {"this_property": ["r²SCAN+U single point with electric field gradients (48 atoms, 96 k-points, spin-polarised): 5.0 min on 16 vCPUs (AMD EPYC).", "r²SCAN+U single point (48 atoms, 96 k-points, spin-polarised): 5.6 min on 16 vCPUs (AMD EPYC).", "Together these used 2.8 vCPU-hours."]}}